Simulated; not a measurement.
{"title": "Cd dissolved in Ru", "series": ["Cd in elemental metals, on the host's site", "Guests in Ru, on the host's site"], "method": "Plane-wave PAW DFT in our DFT code, in a neutral periodic cell of the ideal crystal, of fixed size, at 0 K, with no zero-point energy or spin–orbit coupling. The learned potential PET-OMat-S 1.0 proposed starting structures, and gives none of the values. r²SCAN relaxed them with quicker settings: a 3×3×2 k-mesh, a smearing of 0.2 eV, coarser grids, larger cores for a host's late metals, and plane waves that fade out around 390 eV. r²SCAN's energies are single points at those structures, on a 6×6×5 mesh (interpolated from a coarser one) with that cutoff at 450 eV and a search for lower electronic and magnetic states, and are extrapolated from a smearing of 0.1 eV to none. PBEsol, RPBE and optB86b-vdW gave single points on the coarse mesh, with spin only where r²SCAN has moments and with those structures stretched to each one's own lattice, and take r²SCAN's correction for the mesh. As a second code, VASP repeated r²SCAN's single points on the coarse mesh, at 600 eV and with its own PAW datasets, and takes the same correction. It's left out where its run seems to have lost the guest's moment, or didn't converge.", "definitions": "A solution energy is that of putting one guest atom in the crystal, and is positive where that costs energy. The guest comes from hexagonal close-packed Cd. A removed host atom joins the host. A relaxation volume is by how much the defect would swell the crystal at a fixed shape (which the bulk modulus also assumes), from the cell's pressure. The strain energy is roughly what that swelling would take off the solution energy, and hasn't been taken off. A route's highest saddle includes the making of any vacancy, and so is its activation energy in equilibrium, along its easiest direction. Routes and sites that aren't listed aren't compared, and may be lower.", "known_errors": "These solution energies haven't been checked against measurements. In metals, solutes' activation energies by vacancies were on average 6% off the measured ones, and their differences 74%. That misses our mark for the differences. In tests, a final mesh 1.6 times as dense moved 9 solution energies by 0.03 eV on average (0.9% of their size, and 0.06 eV at most). Cells of twice the size moved 15 solution energies by 0.05 eV on average (1.4% of their size, and 0.19 eV at most). VASP in our DFT code's place moved 9 solution energies by 0.01 eV on average (0.3% of their size, and 0.03 eV at most).", "host": {"name": "Ru", "structure": "hexagonal close-packed", "space_group": "P6_3/mmc (194)", "r²SCAN lattice constants, Å": [2.704, 2.704, 4.263], "r²SCAN bulk modulus, GPa": 338, "supercell": "96 sites, at least 10.82 Å from their images"}, "sites": {"on the Ru site": {"solution energy, eV": {"r²SCAN": 1.7, "PBEsol": 1.74, "RPBE": 1.77, "optB86b-vdW": 1.68, "r²SCAN in VASP": 1.71}, "agreement": "r²SCAN, PBEsol, RPBE and optB86b-vdW put it from 1.68 to 1.77 eV, a spread of 5% of r²SCAN's value.", "in r²SCAN": {"guest's nearest atoms' distances, Å": {"Ru": [2.71, 2.71, 2.71, 2.71, 2.71, 2.71, 2.76, 2.76, 2.76, 2.76, 2.76, 2.76]}, "guest's Bader charge, e": 0.27, "guest's Bader volume, Å³": 13.3, "guest's moment, μB": 0.0, "relaxation volume, Å³": 4.9, "those distances in the perfect crystal, Å": {"Ru": [2.64, 2.64, 2.64, 2.64, 2.64, 2.64, 2.7, 2.7, 2.7, 2.7, 2.7, 2.7]}, "guest's distance from the site, Å": 0.0, "largest move of a host atom, Å": 0.07, "strain energy of the fixed cell, eV": 0.02, "atoms around the guest (x y z from it, Å)": "Ru 1.38 -0.80 2.20; Ru 0.00 1.59 2.20; Ru -1.38 -0.80 -2.20; Ru 0.00 1.59 -2.20; Ru 1.38 -0.80 -2.20; Ru -1.38 -0.80 2.20; Ru 1.38 -2.39 0.00; Ru -1.38 2.39 0.00; Ru 2.76 0.00 0.00; Ru 1.38 2.39 0.00; Ru -2.76 0.00 0.00; Ru -1.38 -2.39 0.00"}}}, "compared": {"each route's highest saddle over the guest on its lowest site, eV": {"by vacancies": {"r²SCAN": 4.65, "PBEsol": 4.93, "RPBE": 4.31, "optB86b-vdW": 4.74, "r²SCAN in VASP": 4.64}}}, "run_times": ["r²SCAN relaxation of the perfect supercell, in our DFT code (96 atoms): 94 s on 16 vCPUs (AMD EPYC).", "r²SCAN single points at the full cutoff, on the fine mesh with a search for lower electronic states, and on the coarse mesh, in our DFT code (96 atoms): 882 s on 16 vCPUs (AMD EPYC).", "single points in PBEsol, RPBE, optB86b-vdW, in our DFT code (96 atoms): 190 s on 8 vCPUs (AMD EPYC).", "relaxations of a reference crystal or molecule in each functional, in our DFT code, 4 runs (2 atoms): 6 to 22 s each on 8 vCPUs (AMD EPYC, Intel Xeon 6975P-C, Intel Xeon Platinum 8488C).", "a search for single sites' forms with the learned potential PET-OMat-S 1.0, which only proposes structures (96 atoms): 54 s on 4 vCPUs (AMD EPYC).", "r²SCAN relaxations of one site, in our DFT code (96 atoms): 119 s on 8 vCPUs (AMD EPYC 9755).", "r²SCAN single points at the full cutoff, on the fine mesh with a search for lower electronic states, and on the coarse mesh, in our DFT code (96 atoms): 56 s on one H100.", "single points in PBEsol, RPBE, optB86b-vdW, in our DFT code (96 atoms): 11 s on one H100."]}